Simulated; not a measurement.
{"formula": "La3SbSe2", "space_group": "P-3m1", "property": "relaxed structure and formation energy", "method": {"name": "r²SCAN+rVV10", "program": "dft"}, "notes": ["A learned potential took the relaxation's first steps, and DFT finished it. No distortion of lower symmetry was looked for, except any that an order of spins or orbitals brings, so the crystal may be unstable against one.", "The values with spin–orbit coupling rest on a further run, with no atom moved. All the others leave it out.", "The hull is built from a list of measured and predicted phases of these elements, in the same method. Most of those were relaxed by a learned potential and then loosely by DFT, which in a few left the potential's cell as it was.", "The states at the Fermi level are averaged over about 0.1 eV.", "A label such as La1 counts that element's sites, in the structure's order.", "The formation energy is relative to double hcp La, rhombohedral Sb and trigonal Se."], "structure": {"cell": {"a": 4.418, "c": 10.741}, "sites": [["La", "1a", 0, 0, 0], ["La", "2d", "1/3", "2/3", 0.3215], ["Sb", "1b", 0, 0, 0.5], ["Se", "2d", "1/3", "2/3", 0.841]], "relaxed_in": "r²SCAN+rVV10", "before_relaxation": {"source": "a calculated one from the Open Quantum Materials Database", "space_group": "P-3m1", "cell": {"a": 4.428, "c": 10.774}, "sites": [["La", "1a", 0, 0, 0], ["La", "2d", "1/3", "2/3", 0.3205], ["Sb", "1b", 0, 0, 0.5], ["Se", "2d", "1/3", "2/3", 0.8408]]}}, "values": {"formation_energy_eV_per_atom": -2.02, "energy_above_hull_meV_per_atom": 8, "cohesive_energy_eV_per_atom": 5.5, "band_gap_eV": 0.0, "states_at_fermi_level_per_eV_per_atom": 0.45, "unenhanced_sommerfeld_coefficient_mJ_per_K2_per_mol_of_atoms": 1.06, "density_g_per_cm3": 6.37, "volume_Å3_per_atom": 30.26, "magnetic_order": "none", "formation_energy_with_spin_orbit_eV_per_atom": -2.021, "band_gap_with_spin_orbit_eV": 0.0, "states_at_fermi_level_with_spin_orbit_per_eV_per_atom": 0.45, "dimensions_of_bonding": 3, "is_polar": false, "nearest_neighbours_Å": {"La–Se": 3.07, "La–Sb": 3.19}, "neighbours": {"La1": "6 Se at 3.07 Å [LaSe₆ octahedron]", "La2": "3 Se at 3.09 Å and 3 Sb at 3.19 Å", "Sb": "6 La at 3.19 Å [octahedron]", "Se": "6 La (3 at 3.07 and 3 at 3.09 Å) [SeLa₆ octahedron]"}, "lowest_mixture_of_other_formulas": [{"formula": "LaSe", "space_group": "Fm-3m", "share_of_atoms": 0.5, "formation_energy_eV_per_atom": -2.274, "structure_is_from": "the Materials Project"}, {"formula": "La3Sb2Se", "space_group": "Fddd", "share_of_atoms": 0.5, "formation_energy_eV_per_atom": -1.783, "structure_is_from": "Alexandria"}], "energy_above_that_mixture_meV_per_atom": 8}, "notes_on_the_results": {"notes": ["Through its 6 Se, La1 shares edges with 12 La, and corners with 6 La (La–Se–La 179°). Through its 3 Se, La2 shares edges with 3 La, and corners with 9 La (La–Se–La 91 to 179°). That count leaves out Sb.", "Another structure of this formula, one from Alexandria in space group Immm, is level with the crystal, and has nearly the same volume.", "No lower state came from starting with parallel or opposed spins."], "on_the_method": {"known_error": "On compounds with a large volume per atom in our tests, it missed measured formation enthalpies by 0.06 eV per atom and volumes by 1.7% on average. Its competing phases and elements may have used any of our builds. Put on one zero, their energies agreed within 0.13 meV per atom in nine of ten, but about one magnetic run in fifty ended in another state."}}, "run_times": {"relaxation_and_ground_state": ["The learned potential PET-MAD, first guess at the structure, which DFT may not use (6 atoms): 16 s on 4 vCPUs (AMD EPYC).", "r²SCAN+rVV10 single point, 7 runs (6 atoms): from 7 s (243 k-points, light settings) to 15 s (243 k-points, spin-polarised, light settings) on 4 vCPUs (AMD EPYC), summing to 79 s.", "r²SCAN+rVV10 single point, 3 runs (12 atoms, 128 k-points, spin-polarised, light settings): 7 to 13 s each on 16 vCPUs (AMD EPYC), summing to 32 s.", "r²SCAN+rVV10 relaxation, 2 runs (6 atoms, 4 steps): 7 s (243 k-points) and 10 s (605 k-points) on 16 vCPUs (AMD EPYC).", "r²SCAN+rVV10 single point with band energies (6 atoms, 243 k-points, bands at 139 k-points): 7 s on 16 vCPUs (AMD EPYC).", "r²SCAN+rVV10 single point with density of states (6 atoms, 144 k-points, 1,152-point k-mesh for the density of states): 9 s on 16 vCPUs (AMD EPYC).", "r²SCAN+rVV10+SOC single point with density of states (6 atoms, 144 k-points, 1,152-point k-mesh for the density of states): 17 s on 16 vCPUs (AMD EPYC).", "Together these used 28 vCPU-minutes."]}}